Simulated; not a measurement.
{"formula": "Zn2P4O12·8H2O", "space_group": "P-1", "property": "band gap", "method": {"name": "HSE06, without phonons or spin–orbit coupling, but for the values that name the coupling", "program": "dft"}, "notes": ["Coordinates of k are in the reciprocal axes of the conventional cell.", "The remaining notes are on the crystal's structure and ground state.", "A real form can lie above another if it is made at high pressure or temperature. DFT can also misrank two forms, as r²SCAN puts rutile above anatase, and hcp Co above bcc."], "caution": "The crystal's structure or ground state is in some doubt; see the notes after the results.", "structure": {"cell": {"a": 7.066, "b": 7.121, "c": 8.619, "alpha": 101.37, "beta": 106.2, "gamma": 96.43}, "sites": [["Zn", "1a", 0, 0, 0], ["Zn", "1g", 0, 0.5, 0.5], ["H", "2i", 0.0228, 0.3553, 0.7778], ["H", "2i", 0.1685, 0.5441, 0.26], ["H", "2i", 0.1997, 0.7724, 0.8679], ["H", "2i", 0.2527, 0.324, 0.0216], ["H", "2i", 0.2702, 0.1704, 0.8721], ["H", "2i", 0.3323, 0.8756, 0.0542], ["H", "2i", 0.4213, 0.6519, 0.1801], ["H", "2i", 0.4867, 0.4788, 0.712], ["P", "2i", 0.2703, 0.175, 0.4157], ["P", "2i", 0.34, 0.9054, 0.6302], ["O", "2i", 0.0452, 0.5605, 0.2872], ["O", "2i", 0.1679, 0.1314, 0.2351], ["O", "2i", 0.1729, 0.2227, 0.9225], ["O", "2i", 0.1975, 0.8133, 0.9826], ["O", "2i", 0.2143, 0.985, 0.4796], ["O", "2i", 0.2026, 0.7487, 0.6566], ["O", "2i", 0.2429, 0.3515, 0.5275], ["O", "2i", 0.395, 0.5221, 0.1971], ["O", "2i", 0.4461, 0.0705, 0.7771], ["O", "2i", 0.5082, 0.1949, 0.4521]], "relaxed_in": "r²SCAN", "starting_structure": "a calculated one from the Materials Project"}, "values": {"band_gap_eV": 6.96, "gap_type": "indirect", "valence_top_at": "zone-boundary point k = (0.5, 0.5, −0.5)", "conduction_bottom_at": "Γ", "least_direct_gap_eV": 7.11, "least_direct_gap_at": "Γ", "band_gap_with_spin_orbit_eV": 6.96}, "ground_state": {"method": "r²SCAN", "program": "dft", "energy_above_hull_meV_per_atom": 22, "band_gap_eV": 5.58, "magnetic_order": "none"}, "notes_on_the_results": {"notes": ["Spin–orbit coupling doesn't change the gap in r²SCAN on this structure, and so is taken not to change HSE06's.", "The remaining notes are on the crystal's structure and ground state.", "The crystal lies 22 meV per atom above another structure of this formula, one from the Materials Project in space group P2_1/c."], "on_the_method": {"known_error": "In our tests on 19 crystals other than halides to which it gave over 6 eV, HSE06 missed the measured gap, mostly an edge of absorption, by 0.65 eV on average, and was usually too narrow."}}, "run_times": {"this_property": ["HSE06 single point with band energies (42 atoms, 18 k-points, bands at 6 k-points): 25 s on 16 vCPUs (AMD EPYC).", "r²SCAN+SOC single point with band energies (42 atoms, 36 k-points, with a search for the band edges over many further k-points): 30 s on 16 vCPUs (AMD EPYC).", "Together these used 15 vCPU-minutes.", "Of these, the runs added for a study of the band edges with spin–orbit coupling (methods run: r²SCAN+SOC) used 8.0 vCPU-minutes.", "A calculation may also rest on runs that weren't added for it."]}}